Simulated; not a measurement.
{"formula": "Sr6In2O", "space_group": "Fm-3m", "property": "electric field gradients and quadrupole couplings", "method": {"name": "r²SCAN", "program": "dft", "known_error": "In our tests on 74 crystals, none a known magnet or with a U, 83 quadrupole couplings lay typically 10% from the measured ones, but small ones can be far off, and in four salts with nearly degenerate d orbitals Fe's Mössbauer splittings were mostly 1.6 to 3 times too large."}, "notes": ["The gradients are for atoms at rest. Vzz is the tensor's principal value of largest size. A coupling is the size of eQVzz/h, for the isotope's tabulated quadrupole moment Q (Stone, IAEA, INDC(NDS)-0833, 2021).", "Spin–orbit coupling is left out, which can move the gradients at and beside In. In our tests it moved some heavy elements' by next to nothing, and Bi's in Bi₂Se₃ by over half.", "The gradients are those of the magnetic state, whose order, uneven filling of the orbitals or slight distortion can give a site a gradient or an asymmetry that the structure's symmetry forbids. Where it makes a site's atoms differ, the largest is given. An NQR line leaves out the hyperfine field of that order, which would split it.", "The remaining notes are on the crystal's structure and ground state.", "r²SCAN can give a metal moments that are too large, or that the real one lacks, and can choose the wrong order."], "caution": "Some of these results are doubtful; see the notes after them.", "structure": {"cell": {"a": 10.653}, "sites": [["Sr", "24e", 0.2403, 0, 0], ["In", "8c", 0.25, 0.25, 0.25], ["O", "4a", 0, 0, 0]], "relaxed_in": "r²SCAN", "starting_structure": "a calculated one from the Alexandria database"}, "values": {"sites": {"Sr": {"Vzz_1e21_V_per_m2": -0.14, "asymmetry": 0.0, "Vzz_axis": "along ⟨100⟩ (towards a neighbouring O)", "isotope": "87Sr", "quadrupole_coupling_size_MHz": 1.01, "highest_NQR_line_MHz": 0.168}, "In": {"Vzz_1e21_V_per_m2": 0.0}, "O": {"Vzz_1e21_V_per_m2": 0.0}}}, "ground_state": {"method": "r²SCAN", "program": "dft", "energy_above_hull_meV_per_atom": 53, "magnetic_order": "ferromagnetic", "kind_of_order_is_decided_in_this_method": false}, "notes_on_the_results": {"notes": ["At Sr, a coarser mesh of k-points changes the gradient by 14%.", "Among the atoms of Sr, Vzz lies along 3 different directions."]}, "run_times": {"this_property": ["r²SCAN single point with electric field gradients, 2 runs (9 atoms, spin-polarised): 13 s (9×9×9 k-mesh) and 27 s (11×11×11 k-mesh) on 16 vCPUs (AMD EPYC)."]}}